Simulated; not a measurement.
{"film": "amorphous In–Zn oxide (In:Zn = 1:5)", "defect": "one added H", "method": "Plane-wave PAW DFT in VASP 6.6.1, with the potentials In_d, Ga_d_GW, Zn, O and H, at 450 eV, in a periodic amorphous cell of about 72 metal atoms, made self-consistent at the one k-point (¼, ¼, ¼). Each run begins with a rough one in PBEsol, which in a charged cell gives a BRMIX warning, as it starts from neutral atoms. Every run is a single point at a structure that r²SCAN relaxed in our DFT code, in a cell that a learned potential had quenched. A defect's structure is a minimum from a search about one site. It needn't be the lowest there, nor its charge the stable one. The cell has one defect for about 100 O, and a uniform background cancels any charge. Its O are matched to the perfect film's by the least movement, which also names any vacant site, and a distance from the defect is from the nearest of that site and its H. r²SCAN and LAK are meta-GGAs, and HSE06 is a screened hybrid. A shift is a core electron's binding energy, as XPS sees it, less its element's mean in the perfect cell. An initial-state shift has no hole, and is that of the depth of r²SCAN's 1s level, for the metals too. A shift with the hole comes from the cost in total energy of taking an electron from one atom's O 1s, In 3d, Ga 2p or Zn 2p shell and out of the cell, while the valence electrons relax, without spin, and the atoms and the other core electrons are held. That cost less the 1s level's depth is set against its mean over eight O, or two atoms of that metal, drawn at random from the perfect cell, and the difference is added to the initial-state shift. A defect's cell is aligned with the perfect one on the levels of the half of the atoms that lie furthest from the defect. The atoms described are any hydroxyl's O, the nearest metal to any H on metal and, where electrons are trapped, the nearby metal or pair of metals whose spheres gain most s electrons in r²SCAN. Beside an H, those must also match the metals that hold the electrons in our DFT code. If that leaves no O or no metal, the most changed one is added, which is that within 4 Å whose 1s level the defect moves most, up or down. In, Ga and Zn count as bonded to O within 2.65, 2.35 and 2.5 Å, and to H within 2.45, 2.2 and 2.25, and H to O within 1.3. Sites with no such form, which can be most of them, give no value. Two sites that lead to one form count once, and a quantity is over those that have it in all its methods.", "film's_making": "The film is modelled by 6 cubic, periodic and stoichiometric cells of 150 atoms, with no surface and no hydrogen of their own. A learned potential cooled each from a melt, at 30 K/ps from 1,900 to 700 K, at no pressure. Most compositions were cooled more slowly, but those like this one then tend to crystallise. 2 more of this film's cells were dropped for beginning to crystallise. r²SCAN relaxed the cells to zero pressure, though a cube keeps a shear stress of about 1 GPa, and aged them: it put a vacancy (neutral, and +2) or a proton at each O, or a hydride beside each metal atom, relaxed, undid that and relaxed again, and kept any form that was over 0.04 eV lower with no O–O or metal–metal bond. A wider search can still find lower ones. A sputtered or ALD film isn't made so, and its structure may differ.", "known_errors": "An initial-state shift can have the wrong sign beside a defect: in our first 450 or so defects, r²SCAN's hole added 0.4 to 1.0 eV at a hydroxyl, and took 0.3 to 1.0 eV from a metal with trapped electrons, 0.2 ± 0.1 from a hydride's metal and 0.1 ± 0.2 from an O beside a vacancy. Beside a charged defect that was alone, with no free carriers, the shifts would be roughly 0.2 eV higher for each positive charge and lower for each negative one, which can be 100% of them, and that isn't added. The few drawn atoms leave the zero of the shifts with a hole unsure by about 0.04 eV, or 8% of a shift of 0.5 eV. In five defects' cells, a cutoff of 600 eV or four k-points moved r²SCAN's shifts by at most 0.01 eV, or 2% of their mean size. Between gases, such shifts were within about 5% of those of PySCF with all electrons, though each metal had only two or three gases. No larger cell was tried, and no second code has repeated a film.", "lab_check": "Against hydroxyls' measured O 1s shifts in eight crystalline hydroxides and oxyhydroxides, r²SCAN's were 14% (0.16 eV) off on average, mostly too small, which passes our bar of 25%. LAK's and HSE06's were 12% off. In amorphous InGaZnO₄, ZnGa₂O₄ and ZnAl₂O₄, seven separations of O 1s from a metal's line, less the same in that metal's own oxide, were 92% (0.23 eV) off in r²SCAN, which misses that bar, though the sources themselves scatter by 0.1 to 0.3 eV. The shifts of metal–metal bonds in GaSe and InSe had the right sign and were 33% too small, but are too few for a test. No shift at a vacancy or a hydride was checked.", "summary_of": "XPS shifts", "density_g/cm³": 5.92, "cells": 6, "the In 3d shift of a metal with a share of the trapped electrons at charge −1 (with two electrons trapped on metals), with the hole, in eV": {"values": 14, "how_many_of_those_are_of_a_form_that": {"is of a sort that in HSE06 is almost never as stable as charge +1, except in Ga-rich films with no In": 14, "is shallow in r²SCAN, and may ionise in a larger cell": 12, "leaves a lasting rearrangement of the film": 8, "lies over another that a wider search found at its site": 2}, "mean": {"r²SCAN": -0.54, "LAK": -0.57, "HSE06": -0.64}, "standard_deviation": {"r²SCAN": 0.26, "LAK": 0.28, "HSE06": 0.33}, "least": {"r²SCAN": -0.94, "LAK": -1.0, "HSE06": -1.11}, "most": {"r²SCAN": 0.05, "LAK": 0.06, "HSE06": 0.11}, "mean_by_the_atom's_neighbours,_or_for_a_hydroxyl's_H_by_its_O's": {"3 O (7 values)": {"r²SCAN": -0.48, "LAK": -0.5, "HSE06": -0.53}, "4 O (6 values)": {"r²SCAN": -0.61, "LAK": -0.65, "HSE06": -0.75}}}, "the O 1s shift of a hydroxyl's O at charge +1, with the hole, in eV": {"values": 27, "how_many_of_those_are_of_a_form_that": {"leaves a lasting rearrangement of the film": 12, "lies over another that a wider search found at its site": 8}, "mean": {"r²SCAN": 1.48, "LAK": 1.63, "HSE06": 1.52}, "standard_deviation": {"r²SCAN": 0.38, "LAK": 0.39, "HSE06": 0.4}, "least": {"r²SCAN": 0.77, "LAK": 0.9, "HSE06": 0.79}, "most": {"r²SCAN": 2.48, "LAK": 2.64, "HSE06": 2.57}, "mean_by_the_atom's_neighbours,_or_for_a_hydroxyl's_H_by_its_O's": {"InZn2 (6 values)": {"r²SCAN": 1.52, "LAK": 1.68, "HSE06": 1.57}, "Zn3 (19 values)": {"r²SCAN": 1.53, "LAK": 1.67, "HSE06": 1.56}}}, "the O 1s shift of a hydroxyl's O at charge −1 (with two electrons trapped on metals), with the hole, in eV": {"values": 24, "how_many_of_those_are_of_a_form_that": {"is of a sort that in HSE06 is almost never as stable as charge +1, except in Ga-rich films with no In": 24, "is shallow in r²SCAN, and may ionise in a larger cell": 19, "leaves a lasting rearrangement of the film": 11, "lies over another that a wider search found at its site": 5}, "mean": {"r²SCAN": 1.11, "LAK": 1.23, "HSE06": 1.1}, "standard_deviation": {"r²SCAN": 0.49, "LAK": 0.51, "HSE06": 0.51}, "least": {"r²SCAN": 0.1, "LAK": 0.23, "HSE06": 0.09}, "mean_by_the_atom's_neighbours,_or_for_a_hydroxyl's_H_by_its_O's": {"InZn2 (8 values)": {"r²SCAN": 1.25, "LAK": 1.38, "HSE06": 1.25}, "Zn2 (3 values)": {"r²SCAN": 0.65, "LAK": 0.77, "HSE06": 0.63}, "Zn3 (11 values)": {"r²SCAN": 1.2, "LAK": 1.31, "HSE06": 1.2}}}, "the O 1s shift of the most changed O within 4 Å at charge −1, with the hole, in eV": {"values": 24, "how_many_of_those_are_of_a_form_that": {"is of a sort that usually isn't the lowest at this charge": 24, "lies over another that a wider search found at its site": 1, "leaves a lasting rearrangement of the film": 6, "relaxes to another structure in HSE06": 1}, "mean": {"r²SCAN": -0.16, "LAK": -0.16, "HSE06": -0.16}, "standard_deviation": {"r²SCAN": 0.37, "LAK": 0.38, "HSE06": 0.39}, "least": {"r²SCAN": -0.97, "LAK": -0.97, "HSE06": -0.99}, "most": {"r²SCAN": 0.5, "LAK": 0.51, "HSE06": 0.54}, "mean_by_the_atom's_neighbours,_or_for_a_hydroxyl's_H_by_its_O's": {"InZn2 (3 values)": {"r²SCAN": -0.67, "LAK": -0.67, "HSE06": -0.69}, "InZn3 (8 values)": {"r²SCAN": -0.06, "LAK": -0.05, "HSE06": -0.06}, "Zn4 (7 values)": {"r²SCAN": -0.15, "LAK": -0.17, "HSE06": -0.18}}}, "the Zn 2p shift of a metal with a share of the trapped electrons at charge −1 (with two electrons trapped on metals), with the hole, in eV": {"values": 30, "how_many_of_those_are_of_a_form_that": {"is of a sort that in HSE06 is almost never as stable as charge +1, except in Ga-rich films with no In": 30, "is shallow in r²SCAN, and may ionise in a larger cell": 25, "leaves a lasting rearrangement of the film": 11, "lies over another that a wider search found at its site": 6}, "mean": {"r²SCAN": 0.02, "LAK": -0.05, "HSE06": -0.05}, "standard_deviation": {"r²SCAN": 0.28, "LAK": 0.31, "HSE06": 0.31}, "most": {"r²SCAN": 0.73, "LAK": 0.7, "HSE06": 0.73}, "mean_by_the_atom's_neighbours,_or_for_a_hydroxyl's_H_by_its_O's": {"2 O (6 values)": {"r²SCAN": 0.4, "LAK": 0.36, "HSE06": 0.35}, "3 O (24 values)": {"r²SCAN": -0.08, "LAK": -0.15, "HSE06": -0.15}}}, "the Zn 2p shift of the most changed metal within 4 Å at charge +1, with the hole, in eV": {"values": 25, "how_many_of_those_are_of_a_form_that": {"leaves a lasting rearrangement of the film": 11, "lies over another that a wider search found at its site": 7}, "mean": {"r²SCAN": 0.18, "LAK": 0.19, "HSE06": 0.2}, "standard_deviation": {"r²SCAN": 0.3, "LAK": 0.31, "HSE06": 0.32}, "least": {"r²SCAN": -0.37, "LAK": -0.37, "HSE06": -0.38}, "most": {"r²SCAN": 0.85, "LAK": 0.87, "HSE06": 0.92}, "mean_by_the_atom's_neighbours,_or_for_a_hydroxyl's_H_by_its_O's": {"3 O (3 values)": {"r²SCAN": 0.6, "LAK": 0.61, "HSE06": 0.64}, "4 O (21 values)": {"r²SCAN": 0.13, "LAK": 0.14, "HSE06": 0.15}}}, "the Zn 2p shift of the nearest metal to an H on metal at charge −1, with the hole, in eV": {"values": 22, "how_many_of_those_are_of_a_form_that": {"is of a sort that usually isn't the lowest at this charge": 22, "lies over another that a wider search found at its site": 1, "leaves a lasting rearrangement of the film": 5, "relaxes to another structure in HSE06": 1}, "mean": {"r²SCAN": 0.11, "LAK": 0.07, "HSE06": 0.09}, "standard_deviation": {"r²SCAN": 0.26, "LAK": 0.28, "HSE06": 0.27}, "least": {"r²SCAN": -0.36, "LAK": -0.44, "HSE06": -0.4}, "most": {"r²SCAN": 0.67, "LAK": 0.72, "HSE06": 0.64}, "mean_by_the_atom's_neighbours,_or_for_a_hydroxyl's_H_by_its_O's": {"3 O and 1 H (19 values)": {"r²SCAN": 0.09, "LAK": 0.05, "HSE06": 0.08}, "4 O and 1 H (3 values)": {"r²SCAN": 0.2, "LAK": 0.2, "HSE06": 0.17}}}, "the change from the perfect film in the mean initial-state shift of the O other than a hydroxyl's within 4 Å of the defect at charge +1, in eV": {"values": 27, "how_many_of_those_are_of_a_form_that": {"leaves a lasting rearrangement of the film": 12, "lies over another that a wider search found at its site": 8}, "mean": {"r²SCAN": 0.06}, "standard_deviation": {"r²SCAN": 0.1}, "least": {"r²SCAN": -0.14}, "most": {"r²SCAN": 0.26}}, "the change from the perfect film in the mean initial-state shift of the O other than a hydroxyl's within 4 Å of the defect at charge −1 (with two electrons trapped on metals), in eV": {"values": 24, "how_many_of_those_are_of_a_form_that": {"is of a sort that in HSE06 is almost never as stable as charge +1, except in Ga-rich films with no In": 24, "is shallow in r²SCAN, and may ionise in a larger cell": 19, "leaves a lasting rearrangement of the film": 11, "lies over another that a wider search found at its site": 5}, "mean": {"r²SCAN": -0.04}, "standard_deviation": {"r²SCAN": 0.08}, "least": {"r²SCAN": -0.25}, "most": {"r²SCAN": 0.08}}, "the change from the perfect film in the mean initial-state shift of the O within 4 Å of the defect at charge −1, in eV": {"values": 24, "how_many_of_those_are_of_a_form_that": {"is of a sort that usually isn't the lowest at this charge": 24, "lies over another that a wider search found at its site": 1, "leaves a lasting rearrangement of the film": 6, "relaxes to another structure in HSE06": 1}, "mean": {"r²SCAN": -0.08}, "standard_deviation": {"r²SCAN": 0.11}, "least": {"r²SCAN": -0.24}, "most": {"r²SCAN": 0.18}}, "the change from the perfect film in the number of the cell's O other than a hydroxyl's with an initial-state shift of over +0.8 eV at charge +1": {"values": 27, "how_many_of_those_are_of_a_form_that": {"leaves a lasting rearrangement of the film": 12, "lies over another that a wider search found at its site": 8}, "mean": {"r²SCAN": 0.0}, "standard_deviation": {"r²SCAN": 0.0}, "least": {"r²SCAN": 0.0}, "most": {"r²SCAN": 0.0}}, "the change from the perfect film in the number of the cell's O other than a hydroxyl's with an initial-state shift of over +0.8 eV at charge −1 (with two electrons trapped on metals)": {"values": 24, "how_many_of_those_are_of_a_form_that": {"is of a sort that in HSE06 is almost never as stable as charge +1, except in Ga-rich films with no In": 24, "is shallow in r²SCAN, and may ionise in a larger cell": 19, "leaves a lasting rearrangement of the film": 11, "lies over another that a wider search found at its site": 5}, "mean": {"r²SCAN": -0.08}, "least": {"r²SCAN": -1.0}, "most": {"r²SCAN": 1.0}}, "the change from the perfect film in the number of the cell's O with an initial-state shift of over +0.8 eV at charge −1": {"values": 24, "how_many_of_those_are_of_a_form_that": {"is of a sort that usually isn't the lowest at this charge": 24, "lies over another that a wider search found at its site": 1, "leaves a lasting rearrangement of the film": 6, "relaxes to another structure in HSE06": 1}, "mean": {"r²SCAN": -0.04}, "standard_deviation": {"r²SCAN": 0.2}, "least": {"r²SCAN": -1.0}, "most": {"r²SCAN": 0.0}}}